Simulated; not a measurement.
{"property": "adsorption energy", "adsorbate": "HNEt2", "adsorbate_name": "diethylamine", "adsorbate_formula": "C4H11N", "surface": "bare RuAl(110)", "series": ["Adsorption of the secondary amines on bare RuAl(110), changing the alkyl groups", "Adsorption of HNEt2 on bare silicides and aluminides, changing the compound"], "definition": "The energy of the slab with one adsorbate, less those of the relaxed clean slab and the free adsorbate, so that a negative one means binding. It has no zero-point, thermal or spin–orbit term.", "method": "Plane-wave PAW DFT, with a dipole correction and Gaussian smearing of 0.2 eV, extrapolated to none. r²SCAN+rVV10 relaxed the slabs at a cutoff of 570 eV with a shifted 2×2 mesh, and their energies are single points with a Γ-centred 3×3 mesh. rev-vdW-DF2 and vdW-DF2 each relaxed the lowest structure and its references again, with no search of its own (so a looser form may be lower in it) and with the slab scaled to its own lattice, at 510 eV (570 for vdW-DF2). The free adsorbate is in a box, at Γ with 0.01 eV of smearing, relaxed from a conformer that the learned potential OrbMol chose. The DFT code's cutoffs are the middle of a smooth edge, and its single points have its search for lower electronic states. The slab's runs have no spin, though r²SCAN+rVV10 would lower the clean one's free energy at this smearing by 0.04 eV by making it magnetic, which is probably an artefact.", "slab": "The slab was cut from the bulk crystal, with 4 atomic layers. The lowest 2 are held at the bulk's places. Its cell has 32 Ru and 32 Al, and one adsorbate on one side, which is 1.00 per nm².", "search": "The learned potential PET-MAD with D3 and another learned potential proposed poses from 240 starts and 48 further moves. DFT took a few steps in 10 trials, and went on to relax 5. The search was for the whole molecule, and didn't look for its reactions, whose products may lie much lower. Starts were put in contact, so a barrier may lie between the gas and a structure here.", "known_errors": "Against 16 measured energies of NH₃ and small organic molecules on Cu, Ag, Au and Pt, r²SCAN+rVV10 failed our check. It missed them by 0.22 eV on average (31% of their mean), always binding too strongly, and changes between like cases by 0.22 eV (42%). The other methods' errors in the energies were 11% in rev-vdW-DF2, 34% in vdW-DF2 and 55% in RPBE (4 cases). Against the RPA on its own structures, on Cu, Ru, Mo and TiN, r²SCAN+rVV10 bound molecules more strongly by 0.42 eV on average (44%, in 38 cases), and atoms and radicals by 0.45 eV (12%, in 17). rev-vdW-DF2 did so by 21% and 13%. In 70 random cases, two searches that were at least as thorough as this one differed by over 0.05 eV in five (by up to 1.2 eV, or about 50%), and in a sixth only one of them found a minimum with the molecule whole. So a lower structure is missed in a few per cent or more. In 25 cases, 1.3 to 2 times the area moved the energy by 0.02 eV on average (1%), and 0.19 at most. On ten metallic faces two more held layers moved CO's and O's energies by 0.06 eV on average (2%), and by 0.13 at most.", "adsorption_energy_eV": {"r²SCAN+rVV10": -1.5, "rev-vdW-DF2": -1.32, "vdW-DF2": -0.85}, "agreement": "The 3 functionals agree on the sign. They span 0.65 eV, or 43% of r²SCAN+rVV10's value.", "log10_of_the_desorption_rate_per_s": {"about": "Only an estimate, which takes the binding energy for the barrier. Its prefactor of 1e16 per second is assumed, and could be off by two or three powers of ten. Each 0.1 eV of error in the energy is about another, and r²SCAN+rVV10 mostly binds too strongly, so the true rate is probably higher, and may lie outside the range. A reaction may come first.", "150 °C": {"r²SCAN+rVV10": -2, "range_over_the_functionals": [-2, 6]}, "300 °C": {"r²SCAN+rVV10": 3, "range_over_the_functionals": [3, 9]}}, "in_r²SCAN+rVV10": {"geometry": {"about": "A bond here is a distance within 0.4 Å of the sum of two covalent radii, or 0.3 Å with H.", "binding": "Its N is bonded to 1 Ru of the surface; 2 of its H are each bonded to 1 Ru of the surface.", "bonds_to_the_surface": {"adsorbate N (which had bonds to 2 C and 1 H) to surface Ru": {"ang": [2.31], "bond_index_ICOBI": [0.28]}, "adsorbate H (which had bonds to 1 C) to surface Ru": {"ang": [2.01, 2.01], "bond_index_ICOBI": [0.06, 0.06]}}, "height_of_its_lowest_N_over_the_outermost_Al_and_Ru_ang": 2.5, "its_most_changed_bonds_free_and_adsorbed_ang": {"C–N": [[1.455, 1.489], [1.455, 1.488]], "C–H": [[1.09, 1.115], [1.09, 1.115], [1.105, 1.098], [1.105, 1.098]]}, "angles_free_and_adsorbed_deg": {"at its bonded N": [[109.0, 109.0, 113.2], [106.9, 107.0, 107.1]]}, "largest_move_in_the_slab_but_for_H_ang": {"Ru": 0.19}, "shortest_distance_to_its_periodic_images_ang": 5.48}, "parts_of_the_energy_eV": {"straining_the_slab": 0.12, "straining_the_adsorbate": 0.28, "between_its_periodic_images_without_the_slab": 0.0, "joining_the_two_in_those_shapes": -1.9}, "rVV10's_term_within_the_whole_eV": -0.5, "bader_charges_e": {"net_on_the_adsorbate's_atoms": 0.07, "at_its_closest_bonds_before_and_after": {"adsorbate N (which had bonds to 2 C and 1 H)": [-1.04, -1.01], "adsorbate H (which had bonds to 1 C)": [0.0, -0.04], "surface Ru": [-1.84, -1.54]}}, "dipole_of_the_free_adsorbate_debye": 0.85, "work_function_clean_and_covered_eV": [4.82, 3.44], "d_band_centre_of_the_clean_site_from_the_fermi_level_eV": {"Ru": -0.92}, "other_relaxed_structures": [{"binding": "Its N is bonded to 1 Ru of the surface.", "closest_bonds": ["adsorbate N (which had bonds to 2 C and 1 H) to surface Ru, 2.27 Å"], "energy_from_the_same_zero_eV": -1.5}, {"binding": "Its N is bonded to 1 Ru of the surface.", "closest_bonds": ["adsorbate N (which had bonds to 2 C and 1 H) to surface Ru, 2.29 Å"], "energy_from_the_same_zero_eV": -1.44}, {"binding": "1 of its H is bonded to 1 Ru of the surface; its N is bonded to 1 Al of the surface.", "closest_bonds": ["adsorbate H (which had bonds to 1 C) to surface Ru, 2.00 Å", "adsorbate N (which had bonds to 2 C and 1 H) to surface Al, 2.23 Å"], "energy_from_the_same_zero_eV": -1.16}], "structure": {"about": "In Å, from the slab's nearest atom, with z along the outward normal.", "cell_ang": [[11.907, 0.0, 0.0], [-5.954, 8.42, 0.0], [0.0, 0.0, 27.0]], "adsorbate": ["C 5.47 0.07 2.94", "C 4.17 -0.67 3.18", "N 2.98 -0.11 2.50", "C 1.78 -0.67 3.18", "C 0.49 0.08 2.94", "H 5.97 -0.23 1.99", "H 5.34 1.15 2.96", "H 6.19 -0.21 3.71", "H 4.26 -1.72 2.88", "H 3.97 -0.66 4.26", "H 2.98 0.89 2.67", "H 1.98 -0.66 4.26", "H 1.69 -1.72 2.88", "H -0.24 -0.20 3.71", "H 0.61 1.16 2.96", "H -0.02 -0.22 1.99"], "nearest_atoms_of_the_slab": ["Ru 0.00 0.00 0.00", "Ru 5.95 0.00 0.00", "Ru 2.98 -0.01 0.18", "Al 1.49 -2.11 -0.04", "Al 4.46 -2.12 -0.04", "Al 7.44 -2.11 -0.01", "Al -1.49 -2.11 -0.01", "Al 1.50 2.11 -0.03", "Al 4.45 2.10 -0.04", "Al -1.49 2.10 -0.01", "Al 7.44 2.10 -0.01", "Ru -2.98 0.00 0.00"]}}, "as_the_other_functionals_relaxed_it": {"rev-vdW-DF2": {"lattice_longer_by_percent": 0.5, "bond_from_its_N_to_Ru_ang": 2.34}, "vdW-DF2": {"lattice_longer_by_percent": 2.7, "binding": "Its N is bonded to 1 Ru of the surface.", "bond_from_its_N_to_Ru_ang": 2.55}}, "orbital_levels_from_the_vacuum_eV": {"about": "An empty level within 1.2 eV of the vacuum is left out.", "r²SCAN+rVV10": {"free_adsorbate": {"highest_filled": -5.28}}}, "runs_below": "They are those on the slab with its adsorbate, and any that ran out of memory. The references' had like inputs, and are left out with their warnings. The first steps were stopped after six on purpose, which the DFT code can call a failure.", "run_times": ["relaxations with a learned potential, and not DFT (80 atoms): 35 s on one shared H100.", "search for poses with the learned potential PET-MAD-S 1.6.0 and D3 (80 atoms): 898 s on 16 vCPUs (AMD EPYC).", "r²SCAN+rVV10 first steps from several poses in the DFT code, 3 runs (80 atoms): 383 to 1,163 s each on 8 vCPUs (Intel Xeon).", "r²SCAN+rVV10 relaxation, 4 runs (80 atoms): 44 to 295 s each on 8 vCPUs (AMD EPYC, Intel Xeon).", "r²SCAN+rVV10 single point, 5 runs (80 atoms): 322 to 1,008 s each on 8 vCPUs (AMD EPYC, Intel Xeon).", "rev-vdW-DF2 relaxation (80 atoms): 226 s on 8 vCPUs (AMD EPYC).", "rev-vdW-DF2 single point (80 atoms): 106 s on 8 vCPUs (AMD EPYC).", "vdW-DF2 relaxation (80 atoms): 199 s on 8 vCPUs (AMD EPYC).", "vdW-DF2 single point (80 atoms): 82 s on 8 vCPUs (AMD EPYC)."]}